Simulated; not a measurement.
{"formula": "CuAl2Se3I", "space_group": "Cm", "property": "spin–orbit splittings at the band edges", "method": {"name": "r²SCAN with spin–orbit coupling", "program": "dft", "known_error": "In our tests on 11 semiconductors with no atom heavier than tellurium, r²SCAN's split-off energies were typically 5% under the measured ones (in Carrier and Wei, arXiv:cond-mat/0403409), while its gaps are usually too narrow, and its spin splittings have had only one test against measurement (Sakano et al., arXiv:1205.3005)."}, "notes": ["The bands, and so the gap, were made self-consistent with spin–orbit coupling, with no atom moved.", "Coordinates of k are in the reciprocal axes of the conventional cell.", "The remaining notes are on the crystal's structure and ground state.", "r²SCAN binds monovalent Cu in halides too weakly against divalent Cu and the metal, by 0.3 to 0.5 eV for each Cu atom in our tests against measurement. So it makes the real CuCl, CuBr and CuI unstable, and halides with less Cu too stable.", "r²SCAN+rVV10 puts Cu's and Ag's filled d levels too high, so such a compound's gap is typically 0.6 to 1.1 eV too narrow, and can close."], "values": {"r²SCAN_gap_without_the_coupling_eV": 1.66, "r²SCAN_gap_with_the_coupling_eV": 1.65, "valence_top_at": "zone-boundary point k = (1, 0, 0)", "conduction_bottom_at": "Γ", "valence_spin_splitting_meV": 0, "valence_spin_splitting_coefficient_α_eV_Å": 0.09, "conduction_spin_splitting_meV": 0, "conduction_spin_splitting_coefficient_α_eV_Å": 0.06}, "structure": {"cell": {"a": 13.094, "b": 3.881, "c": 6.955, "beta": 99.37}, "sites": [["Cu", "2a", 0, 0, 0], ["Al", "2a", 0.2611, 0, 0.7373], ["Al", "2a", 0.5081, 0, 0.4961], ["Se", "2a", 0.4456, 0, 0.8045], ["Se", "2a", 0.6977, 0, 0.5432], ["Se", "2a", 0.9467, 0, 0.3136], ["I", "2a", 0.2029, 0, 0.0661]], "relaxed_in": "r²SCAN+rVV10", "starting_structure": "a calculated one, made by putting other elements into a structure from the Materials Project or the Crystallography Open Database and relaxing it with the learned potential PET-OMat"}, "ground_state": {"method": "r²SCAN+rVV10", "program": "dft", "energy_above_hull_meV_per_atom": 28, "magnetic_order": "none"}, "notes_on_the_results": {"notes": ["Without the coupling, neither edge is a threefold level that lies clear of the other bands, so no split-off energy is given.", "Spins at the valence edge: the band's two branches lie within 1 meV of each other. Near the zone-boundary point k = (1, 0, 0) they part by 2αk, with a linear coefficient α of 0.09 eV Å along [0 1 0], under 0.05 roughly along [1 0 −3], and next to nothing at right angles to both. The spins keep mostly to one axis, roughly along [1 0 −3]. Their component along it makes up 91% of their squared length, with each direction of k weighted by its splitting squared. Rashba's pattern makes up 78% of the spins' squared length, with the same weights.", "Spins at the conduction edge: the band's two branches lie within 1 meV of each other. Near Γ they part by 2αk, with a linear coefficient α of 0.06 eV Å roughly along [1 0 1], under 0.05 along [0 1 0], and next to nothing at right angles to both. The spins mix Rashba's pattern with Dresselhaus's. Their component along any one axis makes up at most 65% of their squared length, with each direction of k weighted by its splitting squared. Rashba's pattern makes up 42% of the spins' squared length, with the same weights."]}, "run_times": {"this_property": ["r²SCAN single point, 2 runs (7 atoms): 14 s (60 k-points) and 37 s (240 k-points) on 4 vCPUs (Intel Xeon).", "r²SCAN single point with band energies, 2 runs (7 atoms, 60 k-points): 14 s (bands at 18 k-points) and 36 s (bands at 112 k-points) on 4 vCPUs (Intel Xeon).", "r²SCAN+SOC single point with band energies (7 atoms, 60 k-points, with a search for the band edges over many further k-points): 26 s on 16 vCPUs (Intel Xeon).", "Together these used 14 vCPU-minutes."]}}